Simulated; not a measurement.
{"formula": "Nb2O5", "space_group": "I4/mmm", "property": "infrared spectrum", "method": {"name": "r²SCAN, from the harmonic vibrations at Γ and the Born charges", "program": "dft", "known_error": "In our tests of r²SCAN on 200 measured infrared and Raman lines of 41 crystals, half of the frequencies were within 1.6% and nine in ten within 7%, soft ones worst, but no intensity was compared with a measurement."}, "notes": ["By symmetry, the optical modes are 14A1g + 14B1g + 14B2g + 14Eg, seen in Raman spectra alone; 9A2u + 27Eu, seen in infrared spectra alone; and 4A1u + 14A2g + 6B1u + 8B2u, seen in neither.", "The lines are at their harmonic, transverse frequencies, and a negative one is imaginary. Stability away from Γ wasn't calculated. Intensities are areas, averaged over directions and for a mole of the formula as it's written. A relative one has the largest as 100, and is null where symmetry forbids the line. Brackets give the direction of the field that is absorbed. Only the main shares of the kinetic energy are given. A line with no motion named may still stretch bonds.", "The remaining notes are on the crystal's structure and ground state.", "A real form can lie above another if it is made at high pressure or temperature. DFT can also misrank two forms, as r²SCAN puts rutile above anatase, and hcp Co above bcc.", "The gap in r²SCAN is typically 20 to 30% too narrow, by our tests."], "caution": "The crystal's structure or ground state is in some doubt; see the notes after the results.", "values": {"infrared_active_lines": 36, "strongest_line_cm-1": null, "as_calculated_for_the_unstable_structure": {"strongest_line_cm-1": 779, "its_intensity_km_per_mol": 5149, "total_intensity_km_per_mol": 14666, "highest_polar_longitudinal_frequency_cm-1": 1015, "lines": [{"frequency_cm-1": -86, "symmetry": "A2u (∥ c)", "relative_intensity": 20, "raman_active": false, "kinetic_energy": "Nb 81%, O 19%", "motion": "stretches Nb–O"}, {"frequency_cm-1": -81, "symmetry": "Eg", "relative_intensity": null, "raman_active": true, "kinetic_energy": "Nb 95%"}, {"frequency_cm-1": -80, "symmetry": "B2u", "relative_intensity": null, "raman_active": false, "kinetic_energy": "Nb 98%"}, {"frequency_cm-1": 49, "symmetry": "A2g", "relative_intensity": null, "raman_active": false, "kinetic_energy": "Nb 85%, O 15%"}, {"frequency_cm-1": 56, "symmetry": "Eu (⊥ c)", "relative_intensity": 0, "raman_active": false, "kinetic_energy": "Nb 76%, O 24%"}, {"frequency_cm-1": 56, "symmetry": "A2u (∥ c)", "relative_intensity": 0, "raman_active": false, "kinetic_energy": "Nb 67%, O 33%"}, {"frequency_cm-1": 59, "symmetry": "B1u", "relative_intensity": null, "raman_active": false, "kinetic_energy": "Nb 76%, O 24%"}, {"frequency_cm-1": 64, "symmetry": "A2g", "relative_intensity": null, "raman_active": false, "kinetic_energy": "Nb 76%, O 24%"}, {"frequency_cm-1": 67, "symmetry": "B1g", "relative_intensity": null, "raman_active": true, "kinetic_energy": "Nb 75%, O 25%"}, {"frequency_cm-1": 67, "symmetry": "Eg", "relative_intensity": null, "raman_active": true, "kinetic_energy": "Nb 76%, O 24%"}, {"frequency_cm-1": 81, "symmetry": "B2g", "relative_intensity": null, "raman_active": true, "kinetic_energy": "O 95%"}, {"frequency_cm-1": 82, "symmetry": "B1g", "relative_intensity": null, "raman_active": true, "kinetic_energy": "Nb 85%, O 15%"}, {"frequency_cm-1": 106, "symmetry": "A2g", "relative_intensity": null, "raman_active": false, "kinetic_energy": "O 57%, Nb 43%"}, {"frequency_cm-1": 109, "symmetry": "Eu (⊥ c)", "relative_intensity": 0, "raman_active": false, "kinetic_energy": "O 83%, Nb 17%"}, {"frequency_cm-1": 116, "symmetry": "A2u (∥ c)", "relative_intensity": 7, "raman_active": false, "kinetic_energy": "O 64%, Nb 36%"}, {"frequency_cm-1": 119, "symmetry": "B2u", "relative_intensity": null, "raman_active": false, "kinetic_energy": "Nb 80%, O 20%"}, {"frequency_cm-1": 120, "symmetry": "Eg", "relative_intensity": null, "raman_active": true, "kinetic_energy": "Nb 76%, O 24%"}, {"frequency_cm-1": 128, "symmetry": "A1u", "relative_intensity": null, "raman_active": false, "kinetic_energy": "Nb 91%"}, {"frequency_cm-1": 134, "symmetry": "Eg", "relative_intensity": null, "raman_active": true, "kinetic_energy": "Nb 77%, O 23%"}, {"frequency_cm-1": 140, "symmetry": "Eu (⊥ c)", "relative_intensity": 8, "raman_active": false, "kinetic_energy": "O 52%, Nb 48%"}, {"frequency_cm-1": 140, "symmetry": "B2g", "relative_intensity": null, "raman_active": true, "kinetic_energy": "O 77%, Nb 23%"}, {"frequency_cm-1": 146, "symmetry": "A2g", "relative_intensity": null, "raman_active": false, "kinetic_energy": "Nb 52%, O 48%"}, {"frequency_cm-1": 150, "symmetry": "B2g", "relative_intensity": null, "raman_active": true, "kinetic_energy": "Nb 63%, O 37%"}, {"frequency_cm-1": 158, "symmetry": "A1g", "relative_intensity": null, "raman_active": true, "kinetic_energy": "O 80%, Nb 20%"}, {"frequency_cm-1": 162, "symmetry": "Eg", "relative_intensity": null, "raman_active": true, "kinetic_energy": "O 66%, Nb 34%"}, {"frequency_cm-1": 165, "symmetry": "Eu (⊥ c)", "relative_intensity": 0, "raman_active": false, "kinetic_energy": "Nb 64%, O 36%"}, {"frequency_cm-1": 169, "symmetry": "B2u", "relative_intensity": null, "raman_active": false, "kinetic_energy": "Nb 81%, O 19%"}, {"frequency_cm-1": 171, "symmetry": "Eu (⊥ c)", "relative_intensity": 4, "raman_active": false, "kinetic_energy": "Nb 64%, O 36%"}, {"frequency_cm-1": 181, "symmetry": "B2g", "relative_intensity": null, "raman_active": true, "kinetic_energy": "O 68%, Nb 32%"}, {"frequency_cm-1": 183, "symmetry": "A2g", "relative_intensity": null, "raman_active": false, "kinetic_energy": "O 57%, Nb 43%"}, {"frequency_cm-1": 183, "symmetry": "B1g", "relative_intensity": null, "raman_active": true, "kinetic_energy": "Nb 71%, O 29%"}, {"frequency_cm-1": 186, "symmetry": "B1u", "relative_intensity": null, "raman_active": false, "kinetic_energy": "O 91%"}, {"frequency_cm-1": 188, "symmetry": "A1g", "relative_intensity": null, "raman_active": true, "kinetic_energy": "Nb 71%, O 29%"}, {"frequency_cm-1": 197, "symmetry": "A2g", "relative_intensity": null, "raman_active": false, "kinetic_energy": "O 80%, Nb 20%"}, {"frequency_cm-1": 201, "symmetry": "Eu (⊥ c)", "relative_intensity": 0, "raman_active": false, "kinetic_energy": "O 81%, Nb 19%"}, {"frequency_cm-1": 208, "symmetry": "A2u (∥ c)", "relative_intensity": 21, "raman_active": false, "kinetic_energy": "O 82%, Nb 18%"}, {"frequency_cm-1": 211, "symmetry": "B2u", "relative_intensity": null, "raman_active": false, "kinetic_energy": "O 80%, Nb 20%"}, {"frequency_cm-1": 212, "symmetry": "Eu (⊥ c)", "relative_intensity": 2, "raman_active": false, "kinetic_energy": "O 55%, Nb 45%"}, {"frequency_cm-1": 213, "symmetry": "B1g", "relative_intensity": null, "raman_active": true, "kinetic_energy": "Nb 76%, O 24%"}, {"frequency_cm-1": 217, "symmetry": "Eg", "relative_intensity": null, "raman_active": true, "kinetic_energy": "O 100%"}, {"frequency_cm-1": 221, "symmetry": "B2g", "relative_intensity": null, "raman_active": true, "kinetic_energy": "O 88%"}, {"frequency_cm-1": 224, "symmetry": "A2g", "relative_intensity": null, "raman_active": false, "kinetic_energy": "O 83%, Nb 17%"}, {"frequency_cm-1": 224, "symmetry": "A1g", "relative_intensity": null, "raman_active": true, "kinetic_energy": "Nb 59%, O 41%"}, {"frequency_cm-1": 228, "symmetry": "Eu (⊥ c)", "relative_intensity": 9, "raman_active": false, "kinetic_energy": "O 76%, Nb 24%"}, {"frequency_cm-1": 238, "symmetry": "Eg", "relative_intensity": null, "raman_active": true, "kinetic_energy": "O 91%"}, {"frequency_cm-1": 242, "symmetry": "B1u", "relative_intensity": null, "raman_active": false, "kinetic_energy": "O 97%"}, {"frequency_cm-1": 245, "symmetry": "A1u", "relative_intensity": null, "raman_active": false, "kinetic_energy": "O 100%"}, {"frequency_cm-1": 246, "symmetry": "A2g", "relative_intensity": null, "raman_active": false, "kinetic_energy": "O 98%"}, {"frequency_cm-1": 253, "symmetry": "B1u", "relative_intensity": null, "raman_active": false, "kinetic_energy": "O 100%"}, {"frequency_cm-1": 258, "symmetry": "B1g", "relative_intensity": null, "raman_active": true, "kinetic_energy": "O 99%"}, {"frequency_cm-1": 259, "symmetry": "Eu (⊥ c)", "relative_intensity": 2, "raman_active": false, "kinetic_energy": "O 75%, Nb 25%"}, {"frequency_cm-1": 262, "symmetry": "Eu (⊥ c)", "relative_intensity": 2, "raman_active": false, "kinetic_energy": "O 76%, Nb 24%"}, {"frequency_cm-1": 264, "symmetry": "A1u", "relative_intensity": null, "raman_active": false, "kinetic_energy": "O 93%"}, {"frequency_cm-1": 264, "symmetry": "Eg", "relative_intensity": null, "raman_active": true, "kinetic_energy": "O 91%"}, {"frequency_cm-1": 265, "symmetry": "B1g", "relative_intensity": null, "raman_active": true, "kinetic_energy": "O 89%"}, {"frequency_cm-1": 265, "symmetry": "B2g", "relative_intensity": null, "raman_active": true, "kinetic_energy": "O 64%, Nb 36%"}, {"frequency_cm-1": 265, "symmetry": "A1g", "relative_intensity": null, "raman_active": true, "kinetic_energy": "O 70%, Nb 30%"}, {"frequency_cm-1": 267, "symmetry": "A2u (∥ c)", "relative_intensity": 0, "raman_active": false, "kinetic_energy": "O 95%"}, {"frequency_cm-1": 269, "symmetry": "B2g", "relative_intensity": null, "raman_active": true, "kinetic_energy": "O 68%, Nb 32%"}, {"frequency_cm-1": 272, "symmetry": "Eg", "relative_intensity": null, "raman_active": true, "kinetic_energy": "O 97%"}, {"frequency_cm-1": 273, "symmetry": "Eu (⊥ c)", "relative_intensity": 2, "raman_active": false, "kinetic_energy": "O 90%"}, {"frequency_cm-1": 273, "symmetry": "A1g", "relative_intensity": null, "raman_active": true, "kinetic_energy": "O 62%, Nb 38%"}, {"frequency_cm-1": 276, "symmetry": "B2u", "relative_intensity": null, "raman_active": false, "kinetic_energy": "O 85%, Nb 15%"}, {"frequency_cm-1": 276, "symmetry": "B1u", "relative_intensity": null, "raman_active": false, "kinetic_energy": "O 94%"}, {"frequency_cm-1": 277, "symmetry": "A2u (∥ c)", "relative_intensity": 1, "raman_active": false, "kinetic_energy": "O 95%"}, {"frequency_cm-1": 280, "symmetry": "Eu (⊥ c)", "relative_intensity": 6, "raman_active": false, "kinetic_energy": "O 79%, Nb 21%"}, {"frequency_cm-1": 281, "symmetry": "Eg", "relative_intensity": null, "raman_active": true, "kinetic_energy": "O 94%"}, {"frequency_cm-1": 282, "symmetry": "A2g", "relative_intensity": null, "raman_active": false, "kinetic_energy": "O 92%"}, {"frequency_cm-1": 287, "symmetry": "B1g", "relative_intensity": null, "raman_active": true, "kinetic_energy": "O 83%, Nb 17%"}, {"frequency_cm-1": 290, "symmetry": "Eu (⊥ c)", "relative_intensity": 18, "raman_active": false, "kinetic_energy": "O 83%, Nb 17%"}, {"frequency_cm-1": 309, "symmetry": "A1g", "relative_intensity": null, "raman_active": true, "kinetic_energy": "O 79%, Nb 21%"}, {"frequency_cm-1": 310, "symmetry": "Eu (⊥ c)", "relative_intensity": 0, "raman_active": false, "kinetic_energy": "Nb 60%, O 40%"}, {"frequency_cm-1": 318, "symmetry": "B2g", "relative_intensity": null, "raman_active": true, "kinetic_energy": "Nb 52%, O 48%"}, {"frequency_cm-1": 319, "symmetry": "Eu (⊥ c)", "relative_intensity": 0, "raman_active": false, "kinetic_energy": "O 83%, Nb 17%"}, {"frequency_cm-1": 339, "symmetry": "A1g", "relative_intensity": null, "raman_active": true, "kinetic_energy": "O 92%"}, {"frequency_cm-1": 340, "symmetry": "B1g", "relative_intensity": null, "raman_active": true, "kinetic_energy": "O 96%"}, {"frequency_cm-1": 342, "symmetry": "Eu (⊥ c)", "relative_intensity": 0, "raman_active": false, "kinetic_energy": "O 67%, Nb 33%"}, {"frequency_cm-1": 364, "symmetry": "A2g", "relative_intensity": null, "raman_active": false, "kinetic_energy": "O 81%, Nb 19%"}, {"frequency_cm-1": 366, "symmetry": "Eu (⊥ c)", "relative_intensity": 0, "raman_active": false, "kinetic_energy": "O 73%, Nb 27%"}, {"frequency_cm-1": 370, "symmetry": "B2g", "relative_intensity": null, "raman_active": true, "kinetic_energy": "O 67%, Nb 33%"}, {"frequency_cm-1": 373, "symmetry": "B1g", "relative_intensity": null, "raman_active": true, "kinetic_energy": "O 83%, Nb 17%"}, {"frequency_cm-1": 376, "symmetry": "A1g", "relative_intensity": null, "raman_active": true, "kinetic_energy": "O 92%"}, {"frequency_cm-1": 385, "symmetry": "Eu (⊥ c)", "relative_intensity": 0, "raman_active": false, "kinetic_energy": "O 84%, Nb 16%"}, {"frequency_cm-1": 400, "symmetry": "B2g", "relative_intensity": null, "raman_active": true, "kinetic_energy": "O 88%"}, {"frequency_cm-1": 424, "symmetry": "A1g", "relative_intensity": null, "raman_active": true, "kinetic_energy": "O 54%, Nb 46%"}, {"frequency_cm-1": 431, "symmetry": "B2u", "relative_intensity": null, "raman_active": false, "kinetic_energy": "O 100%", "motion": "stretches Nb–O"}, {"frequency_cm-1": 434, "symmetry": "Eu (⊥ c)", "relative_intensity": 0, "raman_active": false, "kinetic_energy": "O 69%, Nb 31%"}, {"frequency_cm-1": 437, "symmetry": "B2g", "relative_intensity": null, "raman_active": true, "kinetic_energy": "Nb 52%, O 48%"}, {"frequency_cm-1": 448, "symmetry": "Eg", "relative_intensity": null, "raman_active": true, "kinetic_energy": "O 100%", "motion": "stretches Nb–O"}, {"frequency_cm-1": 448, "symmetry": "A1g", "relative_intensity": null, "raman_active": true, "kinetic_energy": "Nb 57%, O 43%"}, {"frequency_cm-1": 453, "symmetry": "Eu (⊥ c)", "relative_intensity": 2, "raman_active": false, "kinetic_energy": "O 91%"}, {"frequency_cm-1": 459, "symmetry": "B1g", "relative_intensity": null, "raman_active": true, "kinetic_energy": "O 84%, Nb 16%"}, {"frequency_cm-1": 461, "symmetry": "A2u (∥ c)", "relative_intensity": 18, "raman_active": false, "kinetic_energy": "O 100%", "motion": "stretches Nb–O"}, {"frequency_cm-1": 464, "symmetry": "Eg", "relative_intensity": null, "raman_active": true, "kinetic_energy": "O 94%", "motion": "stretches Nb–O"}, {"frequency_cm-1": 469, "symmetry": "B2g", "relative_intensity": null, "raman_active": true, "kinetic_energy": "O 83%, Nb 17%"}, {"frequency_cm-1": 470, "symmetry": "A1g", "relative_intensity": null, "raman_active": true, "kinetic_energy": "O 87%"}, {"frequency_cm-1": 478, "symmetry": "Eu (⊥ c)", "relative_intensity": 9, "raman_active": false, "kinetic_energy": "O 73%, Nb 27%"}, {"frequency_cm-1": 478, "symmetry": "B1u", "relative_intensity": null, "raman_active": false, "kinetic_energy": "O 95%", "motion": "stretches Nb–O"}, {"frequency_cm-1": 478, "symmetry": "A2u (∥ c)", "relative_intensity": 32, "raman_active": false, "kinetic_energy": "O 94%", "motion": "stretches Nb–O"}, {"frequency_cm-1": 500, "symmetry": "A2u (∥ c)", "relative_intensity": 17, "raman_active": false, "kinetic_energy": "O 87%", "motion": "stretches Nb–O"}, {"frequency_cm-1": 515, "symmetry": "A1g", "relative_intensity": null, "raman_active": true, "kinetic_energy": "O 92%"}, {"frequency_cm-1": 538, "symmetry": "A2g", "relative_intensity": null, "raman_active": false, "kinetic_energy": "O 98%", "motion": "stretches Nb–O"}, {"frequency_cm-1": 581, "symmetry": "Eg", "relative_intensity": null, "raman_active": true, "kinetic_energy": "O 94%", "motion": "stretches Nb–O"}, {"frequency_cm-1": 597, "symmetry": "A1u", "relative_intensity": null, "raman_active": false, "kinetic_energy": "O 98%", "motion": "stretches Nb–O"}, {"frequency_cm-1": 597, "symmetry": "B2u", "relative_intensity": null, "raman_active": false, "kinetic_energy": "O 98%", "motion": "stretches Nb–O"}, {"frequency_cm-1": 606, "symmetry": "Eg", "relative_intensity": null, "raman_active": true, "kinetic_energy": "O 98%", "motion": "stretches Nb–O"}, {"frequency_cm-1": 660, "symmetry": "B2u", "relative_intensity": null, "raman_active": false, "kinetic_energy": "O 97%", "motion": "stretches Nb–O"}, {"frequency_cm-1": 682, "symmetry": "A2g", "relative_intensity": null, "raman_active": false, "kinetic_energy": "O 88%", "motion": "stretches Nb–O"}, {"frequency_cm-1": 688, "symmetry": "Eu (⊥ c)", "relative_intensity": 0, "raman_active": false, "kinetic_energy": "O 89%", "motion": "stretches Nb–O"}, {"frequency_cm-1": 694, "symmetry": "B1g", "relative_intensity": null, "raman_active": true, "kinetic_energy": "O 89%", "motion": "stretches Nb–O"}, {"frequency_cm-1": 779, "symmetry": "Eu (⊥ c)", "relative_intensity": 100, "raman_active": false, "kinetic_energy": "O 95%", "motion": "stretches Nb–O"}, {"frequency_cm-1": 798, "symmetry": "A2g", "relative_intensity": null, "raman_active": false, "kinetic_energy": "O 85%, Nb 15%", "motion": "stretches Nb–O"}, {"frequency_cm-1": 812, "symmetry": "Eu (⊥ c)", "relative_intensity": 3, "raman_active": false, "kinetic_energy": "O 83%, Nb 17%", "motion": "stretches Nb–O"}, {"frequency_cm-1": 821, "symmetry": "B2g", "relative_intensity": null, "raman_active": true, "kinetic_energy": "O 83%, Nb 17%", "motion": "stretches Nb–O"}, {"frequency_cm-1": 827, "symmetry": "B1g", "relative_intensity": null, "raman_active": true, "kinetic_energy": "O 96%", "motion": "stretches Nb–O"}, {"frequency_cm-1": 925, "symmetry": "A2g", "relative_intensity": null, "raman_active": false, "kinetic_energy": "O 94%", "motion": "stretches Nb–O"}, {"frequency_cm-1": 934, "symmetry": "Eu (⊥ c)", "relative_intensity": 0, "raman_active": false, "kinetic_energy": "O 92%", "motion": "stretches Nb–O"}, {"frequency_cm-1": 947, "symmetry": "B1g", "relative_intensity": null, "raman_active": true, "kinetic_energy": "O 94%", "motion": "stretches Nb–O"}, {"frequency_cm-1": 994, "symmetry": "Eu (⊥ c)", "relative_intensity": 0, "raman_active": false, "kinetic_energy": "O 91%", "motion": "stretches Nb–O"}, {"frequency_cm-1": 996, "symmetry": "A1g", "relative_intensity": null, "raman_active": true, "kinetic_energy": "O 89%", "motion": "stretches Nb–O"}, {"frequency_cm-1": 1001, "symmetry": "B2g", "relative_intensity": null, "raman_active": true, "kinetic_energy": "O 87%", "motion": "stretches Nb–O"}, {"frequency_cm-1": 1008, "symmetry": "B1g", "relative_intensity": null, "raman_active": true, "kinetic_energy": "O 93%", "motion": "stretches Nb–O"}, {"frequency_cm-1": 1015, "symmetry": "Eu (⊥ c)", "relative_intensity": 0, "raman_active": false, "kinetic_energy": "O 92%", "motion": "stretches Nb–O"}, {"frequency_cm-1": 1017, "symmetry": "A1g", "relative_intensity": null, "raman_active": true, "kinetic_energy": "O 90%", "motion": "stretches Nb–O"}]}}, "structure": {"cell": {"a": 20.457, "c": 3.802}, "sites": [["Nb", "8i", 0.1313, 0, 0], ["Nb", "8i", 0.4003, 0, 0], ["Nb", "16l", 0.1351, 0.2662, 0], ["O", "8h", 0.0698, 0.0698, 0], ["O", "8h", 0.2061, 0.2061, 0], ["O", "8j", 0.0665, 0.5, 0], ["O", "8j", 0.3554, 0.5, 0], ["O", "16l", 0.0693, 0.2099, 0], ["O", "16l", 0.0687, 0.3475, 0], ["O", "16l", 0.2104, 0.3513, 0]], "relaxed_in": "r²SCAN", "starting_structure": "a calculated one from the Materials Project"}, "ground_state": {"method": "r²SCAN", "program": "dft", "energy_above_hull_meV_per_atom": 16, "magnetic_order": "none"}, "notes_on_the_results": {"notes": ["No line or strength counts as a value, since the structure is unstable.", "The Born charges, as means over directions and each element's atoms, are 6.96 for Nb and −2.78 for O.", "An imaginary frequency means that in r²SCAN the crystal would distort along that vibration. Moving the atoms along the vibration at 86i cm⁻¹ would lower the space group to I4mm.", "The remaining notes are on the crystal's structure and ground state.", "The crystal lies 16 meV per atom above another structure of this formula, a measured one (COD 1528678) in space group C2/c."]}, "run_times": {"this_property": ["r²SCAN DFPT Γ-point phonons, permittivity and Born charges with their ground state (56 atoms, 20 k-points, further k-points of its own for the field's response): 8.0 min on 16 vCPUs (AMD EPYC)."]}}